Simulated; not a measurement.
{"formula": "ZrFeCoGa", "space_group": "F-43m", "property": "magnetic ground state among collinear orders", "method": {"name": "r²SCAN", "program": "dft", "known_error": "On metals of V to Ni other than oxides and halides in our tests, it told rightly whether a magnet has a net moment or is an antiferromagnet in 82 of 96, made strong magnets' net moments 14% too large on average, and gave moments to 13 of 22 that have no magnetic order. Its competing phases and elements may have used any of our builds. Put on one zero, their energies agreed within 0.13 meV per atom in nine of ten, but about one magnetic run in fifty ended in another state."}, "notes": ["The moments are spins alone, and a site's is that within a sphere whose radius is about 0.4 of its atom's shortest bond.", "r²SCAN puts the magnetic metals Cr, Fe and Co too low in energy beside many of their compounds, so one that has been made can seem unstable, most of all where that element is among its competing phases.", "Plain r²SCAN's moments in the antiferromagnetic metals that we tested were about right where the measured ones are large, but 1 to 2 μB too high where those are about 2 μB or less. Plain r²SCAN also gives moments, small or large, to many metals that have no magnetic order."], "caution": "Some of these results are doubtful; see the notes after them.", "values": {"magnetic_order": "antiferromagnetic", "kind_of_order_is_decided_in_this_method": true, "net_moment_μB_per_formula_unit": 0.0, "site_moments_μB": {"Fe": [2.15, -2.15], "Co": [1.24, -1.24]}, "list_of_orders": [{"order": "the ground state's order (spins opposed in 1/3 of the Co–Fe pairs at 3.02 Å)", "energy_meV_per_magnetic_atom": -30}, {"order": "Co opposed to Fe (spins opposed in all of the Co–Fe pairs at 3.02 Å) (0.8 μB on Fe and 0.8 μB on Co)", "energy_meV_per_magnetic_atom": 0}, {"order": "spins opposed in half of the Co–Fe pairs at 3.02 Å (1.0 μB on Fe and 0.2 μB on Co)", "energy_meV_per_magnetic_atom": 5.1}, {"order": "no moments", "energy_meV_per_magnetic_atom": 16.0}]}, "structure": {"cell": {"a": 6.098}, "sites": [["Zr", "4a", 0, 0, 0], ["Fe", "4c", 0.25, 0.25, 0.25], ["Co", "4d", 0.75, 0.75, 0.75], ["Ga", "4b", 0.5, 0.5, 0.5]], "relaxed_in": "r²SCAN", "starting_structure": "a calculated one from the Open Quantum Materials Database"}, "ground_state": {"method": "r²SCAN", "program": "dft", "energy_above_hull_meV_per_atom": 220}, "notes_on_the_results": {"notes": ["By their coarse meshes of k-points, the list's energies can be several meV off.", "Spins are opposed in 1/3 of the Co–Fe pairs at 3.05 Å and in 2/3 of the Co–Co pairs at 4.31 Å. The spins form alternating (100) layers, 3.0 Å apart.", "This is the lowest state found from 14 collinear starts. The list's distances and energies, per Fe or Co atom, are from rougher runs with fewer k-points, on the structure relaxed from parallel spins. With the two compared states relaxed and with the full k-points, this state lies 51 meV per Fe or Co atom below the state that parallel spins led to. Some spins of a parallel start turned over by themselves, so there is no relaxed parallel state to compare with. The list leaves out further states, from +92 up.", "In its magnetic order, a distortion strains the crystal by up to 2.2%, which is averaged out in the structure that is given."]}}